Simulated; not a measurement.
{"formula": "Lu2Co(SO4)2(TeO3)2", "space_group": "P-1", "property": "phonon spectrum", "method": {"name": "harmonic phonons by finite displacements in r²SCAN+U", "program": "The DFT code for the forces and phonopy 4.13 for the interpolation, with our own scripts for the force constants and sums", "known_error": "In our tests of r²SCAN on magnetic insulators, mostly with a U, the highest optical frequency at Γ, without any longitudinal shift, was typically 1% from the measured one and at worst 35% (17 crystals), and the entropy, which lacks the spins' part, up to 22% too low (4)."}, "notes": ["The force constants are from frozen waves at 8 distinct wavevectors, on a superlattice that is at least 10 Å across.", "The LO–TO splitting is from Born charges and ε∞ found by perturbation theory with PBEsol+U, on the crystal as relaxed in PBEsol+U, with a U of 3.32 eV on Co, so the longitudinal modes and the highest frequency are less sure than the rest.", "The optical frequencies at Γ are without the shift of the longitudinal modes.", "The sums over the modes are given whether or not the crystal survives to each temperature, and leave out anharmonicity, thermal expansion and the spins' part.", "An instability between the calculated wavevectors could be missed, as could a weak one to a uniform strain.", "The Debye temperature is that of a Debye spectrum with the same mean frequency, and can lie far from the usual one, which rests on the sound waves.", "The dispersion's lines are in the reciprocal axes of the conventional cell, and run from Γ up to the wave that doubles the primitive cell. A point with * is interpolated, which is least sure for the lowest branches, and can make a real mode imaginary. At ζ = 0 the longitudinal modes have their shift for that direction.", "Wavevectors q are in the reciprocal axes of the conventional cell.", "The values leave out spin–orbit coupling.", "The remaining notes are on the crystal's structure and ground state.", "In our tests on oxides, the gap in r²SCAN with a U missed measured ones by 0.5 eV on average, and was about as often too wide as too narrow.", "r²SCAN+U can choose the wrong magnetic order, or give one to a crystal that really has none."], "caution": "The crystal's structure or ground state is in some doubt; see the notes after the results.", "values": {"has_imaginary_modes": false, "highest_frequency_cm-1": 1209, "optical_frequencies_at_gamma_cm-1": [63, 80, 82, 84, 101, 108, 123, 124, 127, 140, 150, 150, 151, 155, 167, 177, 181, 195, 203, 218, 218, 228, 229, 240, 240, 247, 258, 268, 286, 300, 366, 398, 419, 428, 446, 459, 464, 469, 474, 487, 592, 593, 604, 604, 648, 654, 655, 669, 707, 724, 774, 793, 1018, 1020, 1089, 1090, 1114, 1114, 1148, 1151], "highest_longitudinal_frequency_at_gamma_cm-1": 1208, "frequencies_at_zone_boundary_cm-1": {"q = (0, 1/2, 0)": [27, 51, 51, 61, 75, 84, 90, 96, 100, 119, 125, 132, 139, 146, 147, 160, 161, 163, 175, 178, 199, 200, 213, 215, 223, 229, 245, 246, 260, 263, 272, 306, 309, 362, 406, 416, 430, 446, 457, 464, 471, 476, 491, 593, 593, 605, 608, 651, 658, 668, 676, 723, 735, 772, 795, 1018, 1020, 1090, 1091, 1107, 1133, 1148, 1187], "q = (0, 1/2, 1/2)": [28, 42, 58, 75, 78, 81, 99, 100, 108, 114, 124, 127, 135, 143, 150, 155, 156, 166, 174, 181, 200, 208, 218, 221, 226, 229, 244, 245, 251, 261, 279, 292, 306, 366, 396, 420, 426, 445, 462, 463, 471, 472, 509, 593, 594, 605, 611, 649, 654, 659, 670, 712, 724, 787, 792, 1017, 1021, 1090, 1091, 1110, 1128, 1156, 1209], "q = (1/2, 1/2, 0)": [37, 53, 73, 75, 84, 96, 98, 106, 110, 119, 125, 128, 130, 152, 153, 165, 171, 174, 176, 187, 196, 217, 219, 221, 229, 229, 237, 249, 253, 256, 265, 276, 306, 385, 411, 412, 427, 446, 454, 463, 466, 477, 496, 592, 597, 604, 607, 648, 654, 669, 690, 703, 758, 782, 784, 1017, 1017, 1100, 1104, 1110, 1123, 1161, 1164], "q = (0, 0, 1/2)": [42, 50, 50, 63, 76, 91, 98, 103, 107, 110, 118, 130, 138, 144, 150, 156, 163, 169, 174, 178, 200, 207, 214, 223, 226, 233, 240, 247, 257, 258, 274, 300, 309, 359, 402, 418, 435, 446, 461, 462, 473, 482, 491, 592, 595, 603, 604, 654, 656, 668, 677, 714, 721, 779, 801, 1017, 1020, 1090, 1091, 1127, 1135, 1155, 1164], "q = (1/2, 1/2, 1/2)": [52, 65, 66, 73, 87, 96, 98, 105, 114, 120, 120, 135, 140, 150, 151, 161, 167, 168, 172, 193, 200, 215, 218, 220, 227, 235, 238, 242, 255, 261, 270, 274, 312, 392, 400, 411, 418, 449, 457, 467, 468, 478, 488, 593, 594, 603, 608, 648, 655, 663, 680, 725, 753, 776, 787, 1016, 1018, 1098, 1105, 1112, 1114, 1161, 1169], "q = (1/2, 0, 1/2)": [57, 62, 67, 79, 85, 97, 102, 113, 113, 120, 123, 131, 139, 150, 157, 159, 164, 171, 176, 192, 194, 217, 217, 220, 227, 230, 231, 253, 256, 263, 272, 273, 303, 384, 406, 410, 423, 448, 458, 466, 467, 476, 494, 594, 595, 604, 611, 651, 655, 668, 689, 702, 760, 783, 786, 1016, 1018, 1102, 1103, 1115, 1121, 1152, 1170], "q = (1/2, 0, 0)": [61, 61, 73, 77, 90, 91, 96, 104, 112, 114, 126, 127, 140, 151, 154, 160, 167, 169, 173, 195, 195, 216, 218, 221, 227, 229, 231, 253, 253, 257, 274, 274, 311, 395, 402, 415, 420, 445, 455, 460, 467, 485, 489, 592, 596, 606, 608, 651, 654, 662, 680, 729, 754, 772, 789, 1017, 1018, 1101, 1103, 1108, 1116, 1151, 1186]}, "dispersion_cm-1": {"(ζ, 0, 0)": {"ζ = 0": [0, 0, 0, 63, 80, 82, 83, 103, 108, 123, 127, 127, 141, 150, 151, 151, 155, 171, 178, 181, 195, 210, 217, 220, 229, 229, 240, 245, 251, 268, 276, 291, 300, 366, 398, 428, 429, 449, 459, 464, 469, 474, 492, 593, 595, 604, 605, 652, 655, 669, 671, 724, 738, 783, 793, 1018, 1020, 1090, 1100, 1114, 1140, 1151, 1169], "ζ = 1/4*": [30, 41, 65, 72, 80, 89, 95, 111, 113, 118, 125, 127, 142, 149, 150, 153, 161, 166, 176, 182, 197, 210, 216, 223, 225, 229, 245, 251, 253, 264, 273, 276, 308, 377, 402, 419, 427, 446, 456, 461, 469, 481, 490, 592, 594, 605, 608, 652, 654, 664, 678, 726, 745, 778, 792, 1017, 1019, 1098, 1101, 1109, 1130, 1149, 1179], "ζ = 1/2": [61, 61, 73, 77, 90, 91, 96, 104, 112, 114, 126, 127, 140, 151, 154, 160, 167, 169, 173, 195, 195, 216, 218, 221, 227, 229, 231, 253, 253, 257, 274, 274, 311, 395, 402, 415, 420, 445, 455, 460, 467, 485, 489, 592, 596, 606, 608, 651, 654, 662, 680, 729, 754, 772, 789, 1017, 1018, 1101, 1103, 1108, 1116, 1151, 1186]}, "(0, ζ, 0)": {"ζ = 0": [0, 0, 0, 63, 81, 82, 83, 103, 108, 123, 125, 127, 146, 150, 150, 151, 155, 168, 178, 181, 195, 203, 217, 219, 229, 238, 240, 247, 256, 263, 268, 300, 317, 366, 405, 419, 428, 446, 459, 466, 469, 474, 488, 593, 593, 604, 607, 651, 655, 669, 676, 724, 739, 774, 793, 1018, 1020, 1089, 1090, 1114, 1114, 1151, 1194], "ζ = 1/4*": [17, 29, 37, 64, 72, 80, 90, 102, 107, 118, 125, 135, 140, 144, 149, 157, 159, 165, 176, 179, 198, 202, 215, 221, 226, 230, 241, 248, 257, 262, 271, 302, 314, 364, 406, 417, 429, 446, 458, 465, 471, 475, 489, 593, 593, 605, 607, 651, 657, 668, 676, 724, 737, 773, 794, 1018, 1020, 1089, 1090, 1109, 1125, 1149, 1191], "ζ = 1/2": [27, 51, 51, 61, 75, 84, 90, 96, 100, 119, 125, 132, 139, 146, 147, 160, 161, 163, 175, 178, 199, 200, 213, 215, 223, 229, 245, 246, 260, 263, 272, 306, 309, 362, 406, 416, 430, 446, 457, 464, 471, 476, 491, 593, 593, 605, 608, 651, 658, 668, 676, 723, 735, 772, 795, 1018, 1020, 1090, 1091, 1107, 1133, 1148, 1187]}, "(0, 0, ζ)": {"ζ = 0": [0, 0, 0, 63, 82, 83, 83, 102, 108, 123, 124, 127, 146, 150, 151, 155, 156, 168, 181, 184, 195, 206, 217, 218, 229, 230, 240, 246, 250, 268, 270, 300, 304, 366, 403, 423, 428, 446, 459, 464, 469, 474, 500, 593, 593, 604, 604, 652, 655, 669, 676, 713, 724, 791, 793, 1018, 1020, 1090, 1091, 1114, 1146, 1151, 1160], "ζ = 1/4*": [26, 28, 40, 61, 79, 87, 91, 102, 110, 116, 120, 133, 135, 149, 150, 155, 162, 168, 176, 182, 197, 210, 214, 221, 226, 231, 240, 247, 253, 263, 272, 299, 308, 363, 403, 420, 432, 446, 459, 463, 471, 477, 497, 592, 594, 603, 604, 654, 655, 668, 676, 713, 723, 783, 798, 1017, 1020, 1090, 1091, 1119, 1142, 1153, 1162], "ζ = 1/2": [42, 50, 50, 63, 76, 91, 98, 103, 107, 110, 118, 130, 138, 144, 150, 156, 163, 169, 174, 178, 200, 207, 214, 223, 226, 233, 240, 247, 257, 258, 274, 300, 309, 359, 402, 418, 435, 446, 461, 462, 473, 482, 491, 592, 595, 603, 604, 654, 656, 668, 677, 714, 721, 779, 801, 1017, 1020, 1090, 1091, 1127, 1135, 1155, 1164]}}, "density_of_states": {"bin_width_cm-1": 100, "percent_of_modes": [11, 22, 18, 3, 14, 3, 10, 6, 0, 0, 5, 8, 0]}, "mean_frequency_cm-1": 426, "mean_frequency_by_element_cm-1": {"Lu": 128, "Co": 214, "Te": 186, "S": 691, "O": 480}, "debye_temperature_of_the_mean_frequency_K": 817, "widest_gap_cm-1": 215, "branch_groups": [{"branches": 33, "range_cm-1": [0, 319], "kinetic_energy_percent": {"O": 52, "Lu": 18, "Te": 16}}, {"branches": 4, "range_cm-1": [359, 435], "kinetic_energy_percent": {"O": 90}}, {"branches": 6, "range_cm-1": [445, 522], "kinetic_energy_percent": {"O": 96}}, {"branches": 4, "range_cm-1": [590, 615], "kinetic_energy_percent": {"O": 75, "S": 25}}, {"branches": 8, "range_cm-1": [646, 801], "kinetic_energy_percent": {"O": 89}}, {"branches": 2, "range_cm-1": [1016, 1021], "kinetic_energy_percent": {"O": 99}}, {"branches": 6, "range_cm-1": [1089, 1209], "kinetic_energy_percent": {"O": 57, "S": 43}}], "zero_point_energy_meV_per_atom": 79.2, "vibrational_free_energy_meV_per_atom": {"50 K": 79, "100 K": 77, "200 K": 66, "298 K": 49, "600 K": -39, "1000 K": -208}, "vibrational_entropy_J_per_K_mol_atoms": {"50 K": 2.0, "100 K": 6.2, "200 K": 14.0, "298 K": 20.4, "600 K": 34.4, "1000 K": 46.2}, "isochoric_heat_capacity_J_per_K_mol_atoms": {"50 K": 3.8, "100 K": 8.5, "200 K": 14.2, "298 K": 17.6, "600 K": 22.1, "1000 K": 23.8}, "isochoric_specific_heat_at_298_K_J_per_g_K": 0.388, "mean_on_site_force_constant_N_per_m": {"Lu": 231, "Co": 192, "Te": 490, "S": 1233, "O": 307}, "rms_displacement_along_one_axis_at_298_K_Å": {"Lu": 0.085, "Co": 0.088, "Te": 0.091, "S": 0.087, "O": 0.112}, "rms_displacement_along_one_axis_at_0_K_Å": {"Lu": 0.032, "Co": 0.042, "Te": 0.035, "S": 0.042, "O": 0.061}, "rms_displacement_by_axis_at_298_K_Å": {"Lu": {"a": 0.081, "b": 0.087, "c": 0.088}, "Co": {"a": 0.08, "b": 0.096, "c": 0.092}, "Te": {"a": 0.076, "b": 0.096, "c": 0.086}, "S": {"a": 0.084, "b": 0.087, "c": 0.084}, "O": {"a": 0.109, "b": 0.113, "c": 0.112}}}, "structure": {"cell": {"a": 5.41, "b": 8.063, "c": 8.006, "alpha": 112.52, "beta": 107, "gamma": 96.84}, "sites": [["Lu", "2i", 0.3363, 0.2677, 0.4703], ["Co", "1a", 0, 0, 0], ["Te", "2i", 0.3684, 0.7317, 0.8492], ["S", "2i", 0.0865, 0.7853, 0.2765], ["O", "2i", 0.037, 0.2179, 0.9159], ["O", "2i", 0.052, 0.7984, 0.7609], ["O", "2i", 0.1227, 0.3115, 0.6833], ["O", "2i", 0.2075, 0.9775, 0.4299], ["O", "2i", 0.2997, 0.6856, 0.2745], ["O", "2i", 0.3697, 0.5707, 0.6063], ["O", "2i", 0.4014, 0.083, 0.166]], "relaxed_in": "r²SCAN+U (U = 2.3 eV on Co)", "starting_structure": "a calculated one from the Materials Project"}, "ground_state": {"method": "r²SCAN+U", "program": "dft", "energy_above_hull_meV_per_atom": 0, "magnetic_order": "ferromagnetic", "kind_of_order_is_decided_in_this_method": false}, "notes_on_the_results": {"notes": ["The zone's boundary is listed only where a wave doubles the cell. The softest mode there has 36% of its kinetic energy on Lu, 25% on O and 23% on Te. O moves furthest.", "The forces are those of its calculated ferromagnetic order at 0 K.", "The remaining notes are on the crystal's structure and ground state.", "The magnetic order is undecided, since the lowest states are too close to rank with confidence.", "The gap depends on the order: in r²SCAN+U and on the same k-points, another state, with opposed spins and no net moment, has a gap that is 0.11 eV wider."]}, "run_times": {"this_property": ["r²SCAN+U single point, 308 runs (spin-polarised): from 24 s (21 atoms, 64 k-points) to 4.2 min (42 atoms, 32 k-points) on 16 vCPUs, summing to 7.0 h.", "PBEsol+U single point, 3 runs (21 atoms, spin-polarised): from 9 s (45 k-points) to 58 s (160 k-points) on 16 vCPUs, summing to 83 s.", "PBEsol+U single point, 2 runs (21 atoms, 24 k-points, spin-polarised, light settings): 11 to 16 s each on 4 vCPUs (Intel Xeon).", "PBEsol+U search for the lowest filling of the orbitals, 2 runs (21 atoms, 12 k-points, spin-polarised, light settings): 24 s to 1.8 min each on 4 vCPUs (Intel Xeon).", "PBEsol+U relaxation (21 atoms, 45 k-points, spin-polarised, 9 steps): 42 s on 16 vCPUs (Intel Xeon).", "PBEsol+U single point with band energies, 2 runs (21 atoms, 160 k-points, spin-polarised): 40 s (bands at 67 k-points) and 51 s (bands at 152 k-points) on 16 vCPUs (AMD EPYC).", "PBEsol+U DFPT permittivity and Born charges with their ground state (21 atoms, 45 k-points, further k-points of its own for the field's response, spin-polarised): 4.1 min on 16 vCPUs (AMD EPYC).", "phonopy, phonon spectrum and thermal properties from given force constants (21 atoms): 35 s on 4 vCPUs (Intel Xeon).", "phonopy, phonon density of states from given force constants (21 atoms): 12 s on 4 vCPUs (Intel Xeon).", "phonopy, phonon dispersion from given force constants (21 atoms): 2 s on 4 vCPUs (Intel Xeon).", "Together these used 114 vCPU-hours."]}}